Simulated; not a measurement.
{"formula": "MgSiO3", "space_group": "Pnma", "property": "Bader charges", "method": {"name": "r²SCAN, with Bader's analysis of the density", "program": "our DFT code", "known_error": "In our tests on over 100 crystals, our DFT code's and VASP's mean charges of an element differed by 0.01 e in the median, and by about 0.3 e at most, in perchlorates, where our DFT code's match a calculation with all the electrons."}, "notes": ["A Bader charge is not an oxidation state: in a salt it's usually smaller, and in an alloy it also counts how the atoms share the space.", "Our own script averages the atoms' charges, and gives any maximum of the density on a bond between two like atoms of a non-metal or metalloid to those atoms.", "The remaining notes are on the crystal's structure and ground state.", "The measured crystal that matches it was made under high pressure, and may be only metastable at normal pressure.", "A real form can lie above another if it is made at high pressure or temperature. DFT can also misrank two forms, as r²SCAN puts rutile above anatase, and hcp Co above bcc.", "The gap in r²SCAN is typically 20 to 30% too narrow, by our tests."], "structure": {"cell": {"a": 4.933, "b": 6.899, "c": 4.774}, "sites": [["Mg", "4c", 0.0576, 0.25, 0.4849], ["Si", "4a", 0, 0, 0], ["O", "4c", 0.466, 0.25, 0.6034], ["O", "8d", 0.2015, 0.5534, 0.6965]], "relaxed_in": "r²SCAN", "starting_structure": "a measured one from the Crystallography Open Database"}, "values": {"mean_charges_e": {"Mg": 1.77, "Si": 3.34, "O": -1.7}, "mean_basin_volumes_Å3": {"Mg": 4.5, "Si": 2.5, "O": 11.2}}, "ground_state": {"method": "r²SCAN", "program": "our DFT code", "energy_above_hull_meV_per_atom": 201, "magnetic_order": "none"}, "notes_on_the_results": {"notes": ["The remaining notes are on the crystal's structure and ground state.", "The crystal lies 201 meV per atom above another structure of this formula, a measured one (COD 1548551) in space group P2_1/c."]}, "run_times": {"this_property": ["Our DFT code, r²SCAN single point with Bader charges (20 atoms, 240 k-points): 31 s on 4 vCPUs (AMD EPYC)."]}}